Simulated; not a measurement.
{"formula": "CaY4Ag5", "space_group": "P4/mmm", "property": "surface energy and work function", "of": {"face": "(0 0 1)", "terminations": ["Ca, with Ag at 1.99 Å beneath it as cut", "Ag, with Y at 1.71 Å beneath it as cut"]}, "method": {"name": "r²SCAN on a slab", "program": "dft", "known_error": "In our r²SCAN tests, work functions were 0.2 eV too low on average and up to 0.7 (37 faces of 16 crystals), and five elements' mean surface energies within 21% of measurement; compounds' are untested."}, "notes": ["The surface stress is rough: in our test on one face of a metal, it went from 0.8 to 1.9 N/m with the mesh and the thickness.", "The cut breaks 30.4 Ca–Ag (3.25 Å) and 7.6 Ca–Y (3.70 Å) bonds per nm², for the two new faces together.", "The slab's two sides differ, so its energy and stress are their means, and any pair of numbers is in the order of the terminations.", "The slab is bare and stoichiometric. A learned potential (PET-OMat) chose its cut and starting positions, from which r²SCAN relaxed it, with its middle held. A reconstruction may have been missed, and no other thickness was tried."], "structure": {"cell": {"a": 3.629, "c": 18.29}, "sites": [["Ca", "1a", 0, 0, 0], ["Y", "2g", 0, 0, 0.2023], ["Y", "2g", 0, 0, 0.4012], ["Ag", "1d", 0.5, 0.5, 0.5], ["Ag", "2h", 0.5, 0.5, 0.1089], ["Ag", "2h", 0.5, 0.5, 0.3012]], "relaxed_in": "r²SCAN", "starting_structure": "a calculated one from the Open Quantum Materials Database", "slab": {"atoms": 10, "thickness_A": 18.3, "surface_cell": {"a": 3.63, "b": 3.63, "gamma": 90.0}}}, "values": {"mean_surface_energy_J_per_m2": 0.95, "work_function_eV": [3.16, 4.02], "mean_tensile_surface_stress_averaged_over_directions_N_per_m": 0.4, "outer_atoms_move_out_from_slab_middle_A": [{"Ca": -0.09}, {"Ag": -0.04}]}, "ground_state": {"method": "r²SCAN", "program": "dft", "energy_above_hull_meV_per_atom": 6, "magnetic_order": "none"}, "notes_on_the_results": {"notes": ["Another cut of this face gives 1.0 J/m²."]}, "run_times": {"this_property": ["The learned potential PET-OMat, first guess at the structure, which DFT may not use (10 atoms): 9 s on 4 vCPUs (Intel Xeon).", "The learned potential PET-OMat, screening and relaxations of candidate slabs, 3 runs (at most 112 atoms): from 19 s (1 face) to 2.1 min (15 faces) on 16 vCPUs (Intel Xeon), summing to 3.0 min.", "r²SCAN relaxation in a fixed cell, 5 runs (cell with vacuum): from 11 s (10 atoms, 100 k-points, 4 steps) to 2.1 min (30 atoms, 20 k-points, 4 steps) on 16 vCPUs, summing to 4.8 min.", "r²SCAN single point (10 atoms, 225 k-points, cell with vacuum): 51 s on 4 vCPUs (Intel Xeon).", "r²SCAN single point, 8 runs: from 10 s (10 atoms, 900 k-points) to 86 s (30 atoms, 45 k-points, cell with vacuum) on 16 vCPUs, summing to 5.3 min.", "Together these used 3.6 vCPU-hours.", "These runs were for 5 cuts of its faces together."]}}